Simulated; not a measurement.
{"formula": "Li3TcH6", "space_group": "Pnnm", "property": "Bader charges", "method": {"name": "r²SCAN, with Bader's analysis of the density", "program": "our DFT code", "known_error": "In our tests on over 100 crystals, our DFT code's and VASP's mean charges of an element differed by 0.01 e in the median, and by about 0.3 e at most, in perchlorates, where our DFT code's match a calculation with all the electrons."}, "notes": ["Sites are numbered by element in the order of the structure's list, and are given only where an element's atoms differ by 0.05 e or more.", "A Bader charge is not an oxidation state: in a salt it's usually smaller, and in an alloy it also counts how the atoms share the space.", "Our own script averages the atoms' charges, and gives any maximum of the density on a bond between two like atoms of a non-metal or metalloid to those atoms.", "Electrons between the atoms, as in an electride, count as an atom's unless the density has a maximum there."], "caution": "The crystal's structure or ground state is in some doubt; see the notes after the results.", "structure": {"cell": {"a": 5.358, "b": 8.652, "c": 3.122}, "sites": [["Li", "2a", 0, 0, 0], ["Li", "4g", 0.3478, 0.2367, 0], ["Tc", "2c", 0, 0.5, 0], ["H", "4g", 0.0254, 0.2958, 0], ["H", "4g", 0.3073, 0.5765, 0], ["H", "4g", 0.356, 0.9337, 0]], "relaxed_in": "r²SCAN", "starting_structure": "a calculated one from the Alexandria database"}, "values": {"mean_charges_e": {"Li": 0.88, "Tc": 0.48, "H": -0.52}, "charges_of_unlike_sites_e": {"H1": -0.59, "H2": -0.58, "H3": -0.39}, "mean_basin_volumes_Å3": {"Li": 3.4, "Tc": 16.1, "H": 7.7}}, "ground_state": {"method": "r²SCAN", "program": "our DFT code", "energy_above_hull_meV_per_atom": 39, "magnetic_order": "none"}, "notes_on_the_results": {"notes": ["The remaining notes are on the crystal's structure and ground state.", "The ground state's bands, in r²SCAN, touch or overlap only slightly, and that functional can close a real gap."]}, "run_times": {"this_property": ["Our DFT code, r²SCAN single point with Bader charges (20 atoms, 616 k-points): 18 s on 16 vCPUs (Intel Xeon)."]}}